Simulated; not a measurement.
{"formula": "Hf3Mn4P4", "space_group": "Immm", "property": "plasma frequency and Fermi velocity", "method": {"name": "r²SCAN", "program": "The DFT code and BoltzTraP2 26.3.1", "known_error": "In our tests on 28 metals, its plasma frequencies missed the measured ones by 13% in the median and were mostly too high, most of all in the magnets Fe and FeSn, at 1.7 and 2.6 times the measured."}, "notes": ["BoltzTraP2 interpolated the bands from 952 irreducible k-points. The sums over the Fermi surface are at 300 K, without spin–orbit coupling. The plasma frequency is Drude's, unscreened. All electrons are taken to have one mean free path λ, which isn't calculated. Correlations that make electrons heavier are left out.", "These are the figures of the magnetic order that is given, and can change much with that order.", "The remaining notes are on the crystal's structure and ground state.", "r²SCAN can give a metal moments that are too large, or that the real one lacks, and can choose the wrong order."], "structure": {"cell": {"a": 3.554, "b": 6.964, "c": 12.63}, "sites": [["Hf", "2a", 0, 0, 0], ["Hf", "4j", 0.5, 0, 0.3824], ["Mn", "8l", 0, 0.3029, 0.3248], ["P", "4h", 0, 0.2085, 0.5], ["P", "4i", 0, 0, 0.2236]], "relaxed_in": "r²SCAN", "starting_structure": "a calculated one from the Alexandria database"}, "values": {"plasma_frequency_eV": 2.63, "rms_fermi_velocity_1e5_m_per_s": 2.55, "resistivity_times_mean_free_path_1e-16_ohm_m2": 19.8, "lowest_plasma_frequency_eV": 2.11, "highest_plasma_frequency_eV": 3.02, "resistivity_times_mean_free_path_along_best_axis_1e-16_ohm_m2": 16.0, "resistivity_times_mean_free_path_along_worst_axis_1e-16_ohm_m2": 30.7}, "ground_state": {"method": "r²SCAN", "program": "dft", "energy_above_hull_meV_per_atom": 76, "magnetic_order": "antiferromagnetic"}, "notes_on_the_results": {"notes": ["The plasma frequency is 3.02 eV along b, 2.66 along a and 2.11 along c, with a root mean square of 2.63. On their own k-mesh, these sums have 0.57 states per eV and atom at the Fermi level.", "The resistivity times λ is 16.0 × 10⁻¹⁶ Ω m² along b, 17.8 along a and 30.7 along c, with a harmonic mean of 19.8."]}, "run_times": {"this_property": ["r²SCAN single point with band energies, 6 runs (11 atoms, 648 k-points, spin-polarised): from 28 s (bands at 152 k-points) to 56 s (bands at 476 k-points) on 16 vCPUs (AMD EPYC), summing to 4.6 min.", "BoltzTraP2, band interpolation and Boltzmann transport, 3 runs (11 atoms, 12 bands): from 4 s (152 irreducible k-points) to 7 s (952 irreducible k-points) on 4 vCPUs (AMD EPYC), summing to 15 s.", "Together these used 75 vCPU-minutes."]}}